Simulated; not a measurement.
{"formula": "KZr2(AsO4)3", "space_group": "R-3c", "property": "orbital make-up of the electronic states", "method": {"name": "r²SCAN, with Löwdin's projections of the states", "program": "our DFT code", "known_error": "In our tests on 61 crystals, our DFT code and VASP agreed within 0.05 eV on a centre and 1 point on a share nine times in ten, but another choice of orbitals often changes a share by 10 to 60% of itself, and typically moves a centre by 0.1 eV, or by 0.3 for an early metal's d and 0.7 for a metal's p."}, "notes": ["Our DFT code projects the states on free atoms' orbitals, made orthogonal by Löwdin's method, and our own script averages over energy, so counts and shares are approximate.", "A shell's centre is the mean energy of the middle 80% of its filled states, over all its element's atoms, and its marks are the means around their 10% and 90% points. Its count includes its share of the bonds, so a formally empty shell has one too.", "What a shell has below the lowest energy that is counted, as in the 2s bands of N, O and F, is left out, so its count can be short.", "Energies are from the valence-band top, and states are counted down to −12 eV, or −17 for K 3p and As 4s. A shell may have gaps between its marks, so its centre is a mean and needn't be a level. Weight in a distant band can pull a mark far out, and the centre too.", "The shares of the highest filled and the lowest empty state are means over any states that are degenerate with them. Those within 0.3 eV can differ, since a flatter band nearby can outweigh that state.", "The rest of the states lies in shells that aren't named, such as most elements' outer s, or in no orbital, as between the atoms. Most metals' empty p shells aren't projected on, so their neighbours' counts and shares take in part of that weight.", "The remaining notes are on the crystal's structure and ground state.", "The gap in r²SCAN is typically 20 to 30% too narrow, by our tests."], "structure": {"cell": {"a": 9.134, "c": 24.494}, "sites": [["K", "6b", 0, 0, 0], ["Zr", "12c", 0, 0, 0.1471], ["As", "18e", 0.2849, 0, 0.25], ["O", "36f", 0.0279, 0.191, 0.9063], ["O", "36f", 0.0411, 0.2038, 0.1946]], "relaxed_in": "r²SCAN", "starting_structure": "a calculated one from the Materials Project"}, "values": {"filled_shells": {"K 3p": {"electrons_per_atom": 6.0, "centre_eV": -10.97, "lower_mark_eV": -11.0, "upper_mark_eV": -10.9}, "Zr 4d": {"electrons_per_atom": 1.7, "centre_eV": -3.3, "lower_mark_eV": -6.7, "upper_mark_eV": -1.4}, "As 4s": {"electrons_per_atom": 0.5, "centre_eV": -8.25, "lower_mark_eV": -8.5, "upper_mark_eV": -7.8}, "As 4p": {"electrons_per_atom": 1.1, "centre_eV": -4.57, "lower_mark_eV": -5.4, "upper_mark_eV": -2.4}, "O 2p": {"electrons_per_atom": 5.0, "centre_eV": -2.14, "lower_mark_eV": -5.5, "upper_mark_eV": -0.5}}, "shares_within_0.3_eV_of_the_valence_band_top_percent": {"O 2p": 98, "the rest": 1}, "shares_within_0.3_eV_of_the_conduction_band_bottom_percent": {"Zr 4d": 62, "O 2p": 13, "As 4s": 11, "As 4p": 5, "the rest": 9}, "shares_of_the_highest_filled_state_percent": {"O 2p": 99, "the rest": 1}, "shares_of_the_lowest_empty_state_percent": {"Zr 4d": 63, "O 2p": 15, "As 4s": 12, "As 4p": 4, "the rest": 7}}, "ground_state": {"method": "r²SCAN", "program": "our DFT code", "energy_above_hull_meV_per_atom": 0, "magnetic_order": "none"}, "notes_on_the_results": {"notes": ["The highest energy at which K 3p holds most of the states is −10.91 eV, and the next band begins 2.20 eV above that."]}, "run_times": {"this_property": ["Our DFT code, r²SCAN single point with density of states (36 atoms, 4×4×4 k-mesh, 8×8×8 k-mesh for the density of states): 77 s on 16 vCPUs (AMD EPYC)."]}}